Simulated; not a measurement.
{"formula": "BaIn2O4", "space_group": "P2_1/c", "property": "point defect", "of": {"defect": "N on O's site", "site": ["O", "4e", 0.4614, 0.5958, 0.1917]}, "method": {"name": "HSE06 supercell at one k-point, with the atoms relaxed from where r²SCAN left them after a search in PBEsol, and corrected for its size, with r²SCAN's changes of energy in a larger supercell of 224 atoms", "program": "VASP 6.6.1, with our DFT code for the band gap and the permittivities, and pydefect 0.10.1 for the correction", "known_error": "Only two deep acceptors' levels were checked, which were 0.06 and 0.13 eV deeper than measured; those tests had no larger supercell and no relaxation in the hybrid."}, "notes": ["Each charge's spin was chosen at a k-point that splits degenerate levels, and in PBEsol unless another came close there, so a higher one may be the true one. Only the nearest neighbours are listed, so longer bonds may be left out. An element's sites are numbered in the order in which the structure lists them.", "The remaining notes are on the crystal's structure and ground state.", "The gap of an oxide of Zn, Cd, In or tetravalent Sn in r²SCAN is often half the real one."], "caution": "Some of these results are doubtful; see the notes after them.", "structure": {"cell": {"a": 10.424, "b": 5.847, "c": 14.478, "beta": 110.06}, "sites": [["Ba", "4e", 0.0799, 0.2438, 0.4384], ["Ba", "4e", 0.2461, 0.7436, 0.3092], ["In", "4e", 0.0821, 0.2433, 0.1864], ["In", "4e", 0.2729, 0.7496, 0.5701], ["In", "4e", 0.3784, 0.2457, 0.6929], ["In", "4e", 0.4445, 0.2462, 0.4462], ["O", "4e", 0.0089, 0.0175, 0.2677], ["O", "4e", 0.0914, 0.6948, 0.4463], ["O", "4e", 0.1881, 0.0419, 0.6149], ["O", "4e", 0.2155, 0.5069, 0.6543], ["O", "4e", 0.2833, 0.2025, 0.8168], ["O", "4e", 0.367, 0.5755, 0.9803], ["O", "4e", 0.419, 0.0523, 0.065], ["O", "4e", 0.4614, 0.5958, 0.1917]], "relaxed_in": "r²SCAN", "starting_structure": "a calculated one from the Materials Project"}, "values": {"host_band_gap_eV": 2.78, "stable_charges": null, "transition_levels": [{"charges": "+3/+2", "above_valence_band_eV": 1.21, "below_conduction_band_eV": 1.57}, {"charges": "+2/0", "above_valence_band_eV": null, "below_conduction_band_eV": null}, {"charges": "0/-1", "above_valence_band_eV": 1.62, "below_conduction_band_eV": 1.16}], "capture_of_a_carrier": {"charge_before": -1, "captures": "hole", "zero_phonon_line_eV": 1.62, "relaxation_energy_eV": 1.07, "mean_phonon_energy_meV": 41, "huang_rhys_factor": 26.1, "classical_barrier_to_nonradiative_capture_eV": 0.07, "emission_peak_if_radiative_eV": null, "emission_width_at_300_K_eV": null}}, "ground_state": {"method": "r²SCAN", "program": "our DFT code", "energy_above_hull_meV_per_atom": 20, "magnetic_order": "none"}, "notes_on_the_results": {"notes": ["Charges from +3 to −1 were calculated, in a supercell of 112 atoms whose images lie 11.7 Å apart. There, at one mean-value k-point, away from Γ, VASP relaxed 108 defect structures with PBEsol, and then, with r²SCAN, the best at each charge that the defect held. A relaxation stops, often at its first step in the second functional, once it is predicted to gain under 4 meV more in the first or 8 meV in the second, and that gain is counted. One that runs out of steps may have up to 50 meV left. The size correction (after Kumagai and Oba) uses a static permittivity of 16 to 33 by axis. Each of three sites of O had its own search through the charges. The numbers here are for the site O8, on which the defect costs least in r²SCAN, to within 0.05 eV, at a charge of 0. Of the eight sites that O has, only three were calculated.", "VASP then relaxed the perfect cell and five of the defect's structures in HSE06, on the same lattice. The perfect cell's atoms moved by up to 0.03 Å, which gained 0.05 eV, and the defect's structures were given the same moves beforehand. The valence-band top is the perfect cell's highest level, moved by r²SCAN's step from its k-point to the true top. The gap of 2.78 eV is HSE06's by our DFT code on r²SCAN's structure, plus the 0.07 eV by which relaxing widened it at the cell's k-point.", "The study in r²SCAN has these doubts. The closed shell at a charge of +1 came out unstable beside a stable open one, from whose structure it wasn't started. So a lower form or spin of it may have been missed, and its energy and levels aren't settled. That charge may be the lowest in mid-gap, so the energy there isn't settled. The hybrid started only from its structures, so a level beside a charge of +1 isn't settled here either.", "With r²SCAN, VASP also relaxed the states that are stable or nearly so in a larger supercell, of 224 atoms whose images lie 14.7 Å apart, and corrected them likewise. That changed their energies by +0.02 eV at +3, −0.01 eV at +2, −0.01 eV at +1, −0.01 eV at 0 and 0.00 eV at −1. HSE06 wasn't run in that cell, and its energies at those charges are given the same changes.", "As the Fermi level rises through the gap, the defect's charge seems to go from +3 to +2, then 0, then −1. (+3/+2) lies 1.21 eV above the valence-band top and 1.57 eV below the conduction-band bottom. (+2/0) isn't settled, and came out 1.32 eV above the valence-band top and 1.46 eV below the conduction-band bottom. It takes more than one electron at once (negative U), and there the charge +1 lies 0.36 eV higher. (0/−1) lies 1.62 eV above the valence-band top and 1.16 eV below the conduction-band bottom.", "Counting from the valence-band top, the study from r²SCAN's energies, in HSE06's gap of 2.71 eV on r²SCAN's structure, has (+3/0) at 1.12 eV; (0/−1) at 1.60 eV. Not all of that study's levels are settled.", "At a charge of −1, it has 4 In at 2.12 to 2.38 Å, where O had 3 In at 2.12 to 2.32 Å. At a charge of 0, with one unpaired electron and 80% of the atoms' spin on one N, it has 3 In at 2.16 to 2.33 Å, where O had 3 In at 2.12 to 2.32 Å. At a charge of +2, with one unpaired electron and 67% of the atoms' spin on one N, it has 1 O at 1.37 Å and 1 In at 2.14 Å, where O had 3 In at 2.12 to 2.32 Å (of which 2 In are now 2.59 to 3.22 Å away), and lies 0.9 Å off the site, and one O atom has moved 0.9 Å towards the defect's site. At a charge of +3, with two unpaired electrons and 89% of the atoms' spin on one N and one O, it has 1 O at 1.26 Å, where O had 3 In at 2.12 to 2.32 Å (of which 3 In are now 2.38 to 3.04 Å away), and lies 0.7 Å off the site, and one O atom has moved 1.0 Å towards the defect's site.", "At a charge of +1 it can rearrange, but the best such structure that was found misses being stable by 0.36 eV where it comes nearest: it has 1 O at 1.55 Å and 3 In at 2.19 to 2.32 Å, where O had 3 In at 2.12 to 2.32 Å, and one O atom has moved 1.4 Å towards the defect's site.", "The defect's own relaxation in HSE06 gained 0.15 eV at +3, 0.11 eV at +2, 0.06 eV at +1, 0.03 eV at 0 and 0.03 eV at −1.", "At a charge of −1 the defect can capture a hole from the valence-band top, which frees 1.62 eV. The atoms then move, by 4.1 amu^½ Å in mass-weighted distance, and give 1.07 eV to phonons, so the emission peaks at 0.55 eV. Of that relaxation, 0.31 eV is the correction for the cell's size, mostly for the ions' polarisation beyond it. The motion and its forces are only those within the cell. By the forces that set off that motion, the phonons' mean energy is 41 meV, and so the Huang–Rhys factor is 26. That makes the band 0.50 eV wide at half its height in the cold, and 0.61 eV at 300 K. The two states' parabolas cross 0.07 eV up, which is the classical barrier to capture without light. Any error in HSE06's gap passes into these energies. Stiff modes rule the phonons' mean energy, so the Huang–Rhys factor is a lower bound. By these energies so much of what the capture frees goes to phonons that it would hardly give light, so its peak and width are only for information. In our one test, HSE06 put the emission of C in GaN 0.6 eV too low.", "The levels on the other sites are only for information, and are from r²SCAN's energies in the first supercell, counted from HSE06's valence-band top. On O4 it costs 0.27 eV more in mid-gap, and has (+3/+2) at 1.13 eV; (+2/0) at 1.31 eV; (0/−1) at 1.90 eV. On O2 it costs 0.42 eV more in mid-gap, and has (+1/0) at 1.31 eV; (0/−1) at 2.37 eV.", "In r²SCAN another spin lay about as low at a charge of +3. The hybrid wasn't run with that spin, so such a charge may be more stable than it seems here.", "HSE06 often makes so wide a gap too narrow, by a few tenths of an eV or, in the widest, by over 2 eV, so levels may lie further from one edge or both than is given, and one just inside the true gap may be missed.", "The remaining notes are on the crystal's structure and ground state.", "The crystal lies 20 meV per atom above another structure of this formula, one from OQMD in space group P2_1/m."]}, "run_times": {"this_property": ["Our DFT code, r²SCAN single point (56 atoms, 12 k-points): 59 s on 4 vCPUs (Intel Xeon Platinum 8124M).", "Our DFT code, HSE06 single point with band energies (56 atoms, 12 k-points, bands at 7 k-points): 13 min on 32 vCPUs (Intel Xeon).", "Our DFT code, r²SCAN single point with band energies (56 atoms, 30 k-points, bands at 4 k-points): 38 s on 4 vCPUs (Intel Xeon 6975P-C).", "Our DFT code, r²SCAN DFPT Γ-point phonons, permittivity and Born charges with their ground state (56 atoms, 18 k-points, further k-points of its own for the field's response): 10 min on 16 vCPUs (AMD EPYC).", "pydefect, finite-size charge corrections, 117 runs: 2 to 4 s each on 4 vCPUs, summing to 5.0 min.", "Its runs, timed or not, include those on the perfect crystal, and the semilocal search for the defect's structures."]}}